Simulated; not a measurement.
{"formula": "RaSrMnAmO6", "space_group": "F-43m", "property": "orbital make-up of the electronic states", "method": {"name": "r²SCAN+U (U = 1.7 eV on Mn), with Löwdin's projections of the states", "program": "our DFT code", "known_error": "In our tests on eleven compounds of Cr to Ni, VASP's U, which acts on other orbitals than our DFT code's, gave the d states 1 to 9 points more of the valence edge, in one made the lowest empty state another band's, and moved the d states' centre up by up to 0.4 eV and the anion's p down by up to 0.6 in the five where those were compared, while another choice of orbitals often changes a share by 10 to 60% of itself."}, "notes": ["Our DFT code projects the states on free atoms' orbitals, made orthogonal by Löwdin's method, and our own script averages over energy, so counts and shares are approximate.", "A shell's centre is the mean energy of the middle 80% of its filled states, over all its element's atoms, and its marks are the means around their 10% and 90% points. Its count includes its share of the bonds, so a formally empty shell has one too.", "What a shell has below the lowest energy that is counted, as in the 2s bands of N, O and F, is left out, so its count can be short.", "Energies are from the valence-band top, and states are counted down to −12 eV. A shell may have gaps between its marks, so its centre is a mean and needn't be a level. Weight in a distant band can pull a mark far out, and the centre too.", "The U lowers the filled states of the shell that it acts on and raises the empty ones, so these figures depend on its size.", "In reality the 5f states of Am are much changed by spin–orbit coupling and by correlation, which are left out, so their figures are only a rough guide.", "The shares of the highest filled and the lowest empty state are means over any states that are degenerate with them. Those within 0.3 eV can differ, since a flatter band nearby can outweigh that state.", "The rest of the states lies in shells that aren't named, such as most elements' outer s, or in no orbital, as between the atoms. Most metals' empty p shells aren't projected on, so their neighbours' counts and shares take in part of that weight.", "The empty d shells of Ra and Sr are projected on for the shares, and not for the counts.", "The d shells of Ra, Sr and Am are wide enough to take in part of the neighbours' states, so their weight in the filled states can be too high.", "The remaining notes are on the crystal's structure and ground state.", "Nearly all the compounds of Am and Ra from which the hull is built are copies of like elements' compounds, so a missing competing phase is likelier than usual.", "A partly filled 5f shell has several states in r²SCAN, and a calculation can end in one that is up to 0.1 eV per atom above the lowest, with another gap and another ranking of the magnetic orders. In our tests against measurement, r²SCAN bound trivalent americium too weakly, by about 0.8 eV for each Am atom, and tetravalent by 0.4. So it can make americium divalent where it really isn't.", "The ground state's moments on americium are the spins alone, without the orbital moments that spin–orbit coupling brings. In trivalent americium, the usual kind, the orbital moment cancels the spin, so americium may really have no moment.", "r²SCAN puts the filled 5f levels of americium too high and the empty ones too low, so the real gap may be much wider than r²SCAN's, as it was by 1.5 to 2 eV in our tests of three dioxides.", "r²SCAN+U can choose the wrong magnetic order, or give one to a crystal that really has none."], "caution": "The crystal's structure or ground state is in some doubt; see the notes after the results.", "values": {"filled_shells": {"Mn 3d": {"electrons_per_atom": 4.8, "centre_eV": -4.64, "lower_mark_eV": -5.7, "upper_mark_eV": -1.9}, "Am 6d": {"electrons_per_atom": 1.6, "centre_eV": -3.86, "lower_mark_eV": -7.5, "upper_mark_eV": -2.5}, "Am 5f": {"electrons_per_atom": 5.9, "centre_eV": -1.63, "lower_mark_eV": -3.6, "upper_mark_eV": -0.6}, "O 2p": {"electrons_per_atom": 5.0, "centre_eV": -3.03, "lower_mark_eV": -5.2, "upper_mark_eV": -1.4}}, "shares_within_0.3_eV_of_the_valence_band_top_percent": {"Am 5f": 49, "O 2p": 41, "Mn 3d": 4, "Am 6d": 1, "the rest": 4}, "shares_within_0.3_eV_of_the_conduction_band_bottom_percent": {"Am 5f": 73, "O 2p": 15, "Mn 3d": 7, "the rest": 4}, "shares_of_the_highest_filled_state_percent": {"Am 5f": 50, "O 2p": 46, "the rest": 4}, "shares_of_the_lowest_empty_state_percent": {"Am 5f": 72, "O 2p": 13, "Mn 3d": 11, "the rest": 4}}, "structure": {"cell": {"a": 8.242}, "sites": [["Ra", "4a", 0, 0, 0], ["Sr", "4b", 0.5, 0.5, 0.5], ["Mn", "4c", 0.25, 0.25, 0.25], ["Am", "4d", 0.75, 0.75, 0.75], ["O", "24g", 0.0157, 0.25, 0.25]], "relaxed_in": "r²SCAN+U (U = 1.7 eV on Mn)", "starting_structure": "a guess, made by putting other elements into another crystal's structure, with its cell estimated from like compounds, by learned potentials and a fit to DFT's volumes"}, "ground_state": {"method": "r²SCAN+U", "program": "our DFT code", "energy_above_hull_meV_per_atom": 75, "magnetic_order": "antiferromagnetic"}, "notes_on_the_results": {"notes": ["The remaining notes are on the crystal's structure and ground state.", "Another structure of this formula, one built by analogy with a form of BaSrNdMnO₆, in space group C2/c, lies 6 meV per atom below the crystal.", "In its magnetic order, a distortion strains the crystal by up to 1.0% and shifts atoms by up to 0.01 Å, which is averaged out in the structure that is given."]}, "run_times": {"this_property": ["Our DFT code, r²SCAN+U single point with density of states, 2 runs (20 atoms, 100 k-points, 700-point k-mesh for the density of states, spin-polarised): 39 to 61 s each on 16 vCPUs (AMD EPYC).", "Of these, the runs added for the analysis of the shells (methods run: r²SCAN+U) used 10 vCPU-minutes.", "Of these, the runs added for the analysis of the band edges (methods run: r²SCAN+U) used 16 vCPU-minutes.", "A calculation may also rest on runs that weren't added for it."]}}